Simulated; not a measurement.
{"formula": "InAs", "space_group": "F-43m", "property": "the elastic constants, and the bulk, shear and Young's moduli", "method": {"name": "small strains, starting from the crystal as relaxed in LDA", "program": "our DFT code", "run_in": "LDA", "as_run": ["Our DFT code strained the relaxed crystal, in LDA."], "in_general": "The cell is strained slightly along each independent direction, its atoms are relaxed, and the elastic constants are read from the stresses, in the ground state's own method and magnetic order. The moduli are Hill's means for a dense polycrystal at 0 K. They say how a perfect crystal gives at first, and nothing of when it yields or breaks. Our DFT code, VASP or ABINIT gives the forces and stresses, and our own scripts fit the constants to them. Outside our DFT code they also relax the atoms, and they correct VASP's stress for its cutoff."}, "notes": ["Our DFT code strained the relaxed crystal, in LDA."], "values": {"bulk_modulus_in_GPa": 60, "shear_modulus_in_GPa": 28, "Young's_modulus_in_GPa": 73}, "structure": {"cell": {"a": 6.026}, "sites": [["In", "4a", 0, 0, 0], ["As", "4c", 0.25, 0.25, 0.25]], "relaxed_in": "LDA", "starting_structure": "a measured one from the Crystallography Open Database"}, "notes_on_the_results": {"notes": ["Elastic constants in GPa (atoms relaxed under strains of about 2%): C₁₁ = 84.3, C₁₂ = 47.9, C₄₄ = 37.9.", "A polycrystal, by Hill's mean: bulk modulus 60.0 GPa, shear modulus 28.2 GPa, Young's modulus 73.1 GPa, Poisson's ratio 0.30."]}, "run_times": {"this_calculation": ["Our DFT code, LDA relaxation in a fixed cell for the elastic constants, 2 runs (2 atoms, 19×19×19 k-mesh, 3 steps): 16 to 48 s each on 16 vCPUs (Intel Xeon)."]}}